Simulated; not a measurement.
{"formula": "Ag3TaSe2S2", "space_group": "Cmm2", "property": "band gap under pressure", "method": {"name": "r²SCAN+rVV10, from cells of slightly less and more volume with the shape and atoms relaxed, at 0 K", "program": "dft", "known_error": "In our tests of r²SCAN on nine mostly stiff crystals without moments, the gap's dE/d ln V was on average 1.0 eV from the measured one and its dE/dP 7 meV per GPa, though a soft crystal's error per GPa can be many times that."}, "notes": ["The slopes leave out spin–orbit coupling, which can change them.", "The remaining notes are on the crystal's structure and ground state.", "r²SCAN+rVV10 puts Cu's and Ag's filled d levels too high, so such a compound's gap is typically 0.6 to 1.1 eV too narrow, and can close."], "caution": "Some of these results are doubtful; see the notes after them.", "values": {"gap_slope_with_pressure_meV_per_GPa": 35.6, "gap_slope_with_log_volume_eV": -0.89, "least_direct_gap_slope_with_log_volume_eV": 1.03, "hydrostatic_bulk_modulus_GPa": 25.0}, "structure": {"cell": {"a": 8.367, "b": 8.825, "c": 6.077}, "sites": [["Ag", "2a", 0, 0, 0], ["Ag", "4c", 0.25, 0.25, 0.4994], ["Ta", "2a", 0, 0, 0.5006], ["Se", "4d", 0.2437, 0, 0.7333], ["S", "4e", 0, 0.2138, 0.2773]], "relaxed_in": "r²SCAN+rVV10", "starting_structure": "a guess, made by putting other elements into another crystal's structure, and relaxing or resizing it with learned potentials"}, "ground_state": {"method": "r²SCAN+rVV10", "program": "dft", "energy_above_hull_meV_per_atom": 53, "band_gap_eV": 1.88, "band_gap_with_spin_orbit_eV": 1.87, "magnetic_order": "none"}, "notes_on_the_results": {"notes": ["With 2% less and more volume (steps of 0.02 in ln V), and the shape and atoms relaxed, the pressure changes by +0.52 and −0.48 GPa, which is a bulk modulus of 25.0 GPa. Each 1% of volume changes a by 0.40%, b by 0.26% and c by 0.34%.", "The r²SCAN+rVV10 gap changes by +17 meV when squeezed and by −18 meV when stretched, so dE/d ln V is −0.89 eV and dE/dP is 35.6 meV per GPa.", "The least direct gap changes by −22 meV when squeezed and by +19 meV when stretched, so its dE/d ln V is 1.03 eV and its dE/dP is −41.5 meV per GPa.", "A slope of under 1 eV in the volume is within the method's error, so even its sign is unsure."]}, "run_times": {"this_property": ["r²SCAN+rVV10 relaxation in a fixed cell, 6 runs (8 atoms, 180 k-points): from 10 s (2 steps) to 24 s (5 steps) on 16 vCPUs (AMD EPYC), summing to 1.8 min.", "r²SCAN+rVV10 single point with band energies, 3 runs (8 atoms, bands at 36 k-points): from 15 s (48 k-points) to 16 s (36 k-points) on 4 vCPUs (AMD EPYC), summing to 47 s.", "Together these used 31 vCPU-minutes."]}}